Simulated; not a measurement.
{"material": "amorphous SiO₂/largely crystalline HfO₂ with an oxide layer of Ba, at 3.6×10¹⁴ cations/cm²", "family": "thinner and thicker dipole layers between amorphous silica and largely crystalline hafnia", "design": {"dopant": "Ba", "codopant": null, "share": 50, "cations": 4}, "added_cations_1e14_per_cm2": {"Ba": 3.63}, "method": "Learned potentials made this structure. NEP89 quenched the two films, and PET-MAD relaxed them, and then, with every mass set to 25 u, melted the middle of the stack at 5000 K, held it at 3200 K for 4.5 ps, cooled it to 1400 K in 9 ps and then to 100 K, and relaxed it. r²SCAN at 500 eV (PAW, Γ point, dipole correction) then relaxed it for up to 12 steps, towards 0.12 eV/Å. Atoms tagged 0 stayed where the potentials put them, and those tagged 2 moved as one body. The undoped stacks' and crystalline oxides' values were calculated beforehand in the DFT code, with the same PAW files. A threshold shift is the vacuum step of a blank, which is the same stack with a layer of HfO₂, less this stack's. The blank's layer has as many cations as this one. What HSE06 adds to the blank is taken from a blank with eight. No cell was tested for whether bonds still join the silica to the hafnia.", "check_against_measurements": "At this dose the method failed its check. With La, Al and Y, mean shifts from the blank were 0.165 V off, where predicting no shift gives 0.166, though the three came out in the measured order. From the stack with no layer, which wasn't the check's zero, they were 0.05 V off. The measured values were interpolated or scaled from other doses, and the other elements and quantities are unchecked at this one. No measured shift was compared for Ba.", "limits": "There is no silicon channel, gate metal or fixed charge, and the layer was put at the interface by hand. The potentials have no explicit long-range electrostatics. PET-MAD's energies favour large dipoles more than r²SCAN's do, so it probably exaggerates differences between layers. The slab's free faces can set its gap. The melt's height is fixed by an assumed volume for each oxide, which the added thickness mostly repeats.", "note": "This is one small glass. Its step scatters from glass to glass by 0.6 to 1.2 V, depending on the layer, so only the mean of many is a prediction. A state's shares are as the DFT code divides it among the atoms, and another division would give other shares.", "zero_of_the_shifts": "The blank only adds HfO₂ to HfO₂, which should shift nothing, yet its vacuum step lies 0.21 ± 0.05 V from that of the stack with no layer, for an unknown cause. So the zero of these shifts is unsure by about that much, and those from the blank were mostly more negative than the measured ones.", "threshold_shift_of_all_cells_V": {"mean": -0.871, "standard_error": 0.087, "cells": 127, "mean_from_the_stack_with_no_layer": -0.658}, "r2SCAN": {"vacuum_step_hafnia_less_silica_eV": -2.454, "slab_gap_eV": 3.163, "highest_filled_state_shares": {"O": 0.93, "Si": 0.05, "Hf": 0.0, "Ba": 0.02}, "lowest_empty_state_shares": {"O": 0.4, "Si": 0.0, "Hf": 0.59, "Ba": 0.0}, "threshold_shift_V": 0.579, "largest_force_left_eV_per_angstrom": 0.042, "dopants": {"Ba": {"effective_coordination_number": 5.42, "oxygen_bond_angstrom": 2.659, "share_of_its_oxygens_on_Si": 0.84, "share_of_its_oxygens_on_Hf": 0.37}}, "Si_O_Si_bridges": 40, "oxygens_on_one_Si": 16, "O_O_bonds": 0}, "structure_from_the_learned_potentials": {"cell_angstrom": [10.5, 10.5, 28.0], "elements": "O Si Si Si O O O Si O O O Si Si O Si O Si Si Si O Si O O Si O O O Si Si O O O O O Si O O Si O O Si O O O O Si O O Si O O O O Si O Si O O O Si Si O O Si O O O O O O O O Hf O O Hf O O O O Hf O O Hf Hf O Hf O O O Hf O Hf O O O O O Hf O Hf O O O Hf O O Hf O O Hf Hf O O Hf O O O O Hf Hf O O O O Hf O Hf O O Hf O O O Hf O O O Hf O Hf O O Hf O O Ba O O Ba Ba Ba", "tags": "11100011111001000110111001011001110001011000001100101011000001110010000121212211121221122211111221212111221211112122221122111122221211222222112111111111", "positions_angstrom": [[3.694, 3.313, 12.418], [4.2, 4.446, 11.435], [6.335, 7.47, 9.186], [1.159, 3.825, 5.989], [6.919, 7.622, 6.005], [6.469, 1.469, 6.226], [10.223, 4.135, 9.934], [9.18, 3.536, 11.053], [0.799, 1.526, 15.04], [0.68, 9.245, 15.048], [3.88, 10.164, 11.342], [8.874, 3.632, 6.314], [10.361, 4.846, 8.49], [5.562, 1.774, 15.261], [3.841, 4.795, 5.793], [1.033, 4.197, 7.576], [7.846, 0.888, 6.904], [8.167, 1.028, 10.001], [4.722, 10.056, 9.877], [4.77, 3.497, 5.394], [7.044, 5.684, 11.707], [9.827, 0.898, 10.001], [2.315, 8.19, 12.251], [8.081, 8.376, 6.888], [1.217, 0.791, 8.226], [8.413, 4.833, 11.706], [1.856, 8.238, 7.406], [3.858, 6.563, 15.583], [0.509, 10.478, 9.446], [8.982, 2.022, 6.608], [10.392, 9.069, 8.858], [5.81, 4.618, 11.818], [5.428, 8.58, 9.916], [7.202, 6.555, 13.061], [2.26, 1.358, 7.123], [3.602, 4.779, 7.392], [3.718, 9.927, 8.616], [1.573, 0.091, 15.027], [2.317, 4.683, 5.2], [8.0, 2.642, 10.325], [6.753, 0.711, 15.311], [7.567, 8.204, 8.448], [1.594, 2.268, 5.974], [10.159, 4.002, 5.363], [4.715, 6.122, 5.471], [6.066, 3.047, 6.277], [3.493, 5.904, 11.637], [7.751, 0.173, 11.28], [0.318, 7.854, 7.882], [0.245, 6.421, 8.656], [1.324, 10.203, 10.893], [8.157, 9.908, 6.347], [2.322, 0.031, 13.512], [4.162, 3.597, 8.334], [9.765, 2.788, 12.334], [3.471, 7.128, 12.684], [7.372, 3.883, 5.753], [3.384, 2.216, 7.935], [7.768, 0.681, 8.489], [3.17, 9.232, 7.24], [5.41, 7.195, 6.481], [4.067, 4.018, 9.876], [6.888, 6.493, 10.333], [2.466, 9.783, 11.998], [5.585, 6.609, 7.996], [2.811, 0.039, 6.347], [5.548, 0.878, 9.878], [9.612, 7.793, 6.761], [8.996, 4.578, 7.637], [4.389, 8.449, 6.549], [5.712, 3.369, 7.849], [6.924, 10.354, 16.815], [4.239, 0.036, 22.371], [8.288, 8.403, 14.993], [5.711, 0.037, 20.986], [2.903, 0.037, 18.572], [2.946, 8.793, 22.743], [8.231, 7.035, 20.792], [6.332, 10.066, 14.167], [6.885, 9.007, 19.175], [0.476, 1.809, 17.162], [8.235, 3.536, 20.793], [7.338, 6.995, 17.199], [4.239, 3.536, 22.374], [6.823, 5.289, 21.277], [1.849, 8.758, 19.141], [9.701, 8.681, 16.28], [5.706, 7.037, 20.984], [0.14, 1.786, 22.794], [0.14, 8.787, 22.796], [5.956, 8.56, 17.518], [9.799, 5.111, 18.879], [8.377, 3.45, 18.643], [7.149, 1.809, 19.133], [1.999, 5.412, 19.069], [2.986, 0.037, 20.785], [5.387, 8.785, 22.799], [10.214, 6.771, 16.91], [9.491, 3.536, 22.374], [2.677, 6.596, 16.743], [1.573, 5.291, 21.272], [9.747, 0.153, 16.944], [2.067, 3.484, 17.113], [4.198, 1.495, 18.578], [1.576, 1.788, 21.27], [0.455, 7.04, 20.981], [3.067, 6.531, 14.174], [6.826, 1.786, 21.279], [4.788, 5.243, 15.734], [9.246, 8.719, 18.369], [6.43, 8.098, 14.093], [6.046, 5.253, 17.394], [5.711, 3.537, 20.987], [7.224, 5.279, 19.186], [1.575, 8.789, 21.269], [0.46, 0.038, 20.98], [0.138, 5.288, 22.796], [5.384, 5.288, 22.8], [2.24, 0.29, 16.559], [0.753, 5.141, 17.466], [9.489, 7.037, 22.373], [8.237, 0.03, 20.793], [4.09, 9.07, 17.96], [9.588, 1.83, 18.696], [8.135, 1.362, 14.803], [8.306, 0.174, 18.566], [2.984, 3.539, 20.79], [9.494, 0.034, 22.373], [8.197, 5.289, 22.747], [8.2, 1.789, 22.748], [8.682, 6.815, 18.717], [2.944, 5.293, 22.743], [4.87, 7.878, 12.857], [5.023, 6.86, 18.309], [6.824, 8.787, 21.277], [2.979, 7.046, 20.787], [0.458, 3.539, 20.981], [2.947, 1.79, 22.742], [4.236, 7.038, 22.372], [5.388, 1.786, 22.799], [3.111, 7.221, 18.684], [4.771, 4.239, 18.393], [8.197, 8.786, 22.75], [3.256, 3.192, 18.751], [1.621, 1.663, 18.999], [10.07, 3.598, 16.802], [5.763, 1.56, 12.216], [7.424, 3.905, 16.944], [5.039, 7.773, 15.626], [3.49, 2.984, 14.866], [8.64, 3.804, 14.512], [9.63, 0.292, 12.901]]}, "structure_after_r2SCAN": {"cell_angstrom": [10.5, 10.5, 28.0], "elements": "O Si Si Si O O O Si O O O Si Si O Si O Si Si Si O Si O O Si O O O Si Si O O O O O Si O O Si O O Si O O O O Si O O Si O O O O Si O Si O O O Si Si O O Si O O O O O O O O Hf O O Hf O O O O Hf O O Hf Hf O Hf O O O Hf O Hf O O O O O Hf O Hf O O O Hf O O Hf O O Hf Hf O O Hf O O O O Hf Hf O O O O Hf O Hf O O Hf O O O Hf O O O Hf O Hf O O Hf O O Ba O O Ba Ba Ba", "tags": "11100011111001000110111001011001110001011000001100101011000001110010000121212211121221122211111221212111221211112122221122111122221211222222112111111111", "positions_angstrom": [[3.591, 3.354, 12.354], [4.127, 4.478, 11.389], [6.33, 7.479, 9.17], [1.159, 3.825, 5.989], [6.919, 7.622, 6.005], [6.469, 1.469, 6.226], [10.216, 4.132, 9.934], [9.163, 3.512, 11.02], [0.696, 1.461, 14.889], [0.646, 9.197, 14.861], [3.908, 10.195, 11.308], [8.874, 3.632, 6.314], [10.361, 4.846, 8.49], [5.352, 1.71, 15.184], [3.841, 4.795, 5.793], [1.033, 4.197, 7.576], [7.846, 0.888, 6.904], [8.135, 1.004, 9.995], [4.745, 10.077, 9.846], [4.77, 3.497, 5.394], [7.0, 5.674, 11.672], [9.792, 0.874, 10.012], [2.276, 8.231, 12.106], [8.081, 8.376, 6.888], [1.217, 0.791, 8.226], [8.343, 4.782, 11.667], [1.856, 8.238, 7.406], [3.777, 6.521, 15.37], [0.486, 10.491, 9.423], [8.982, 2.022, 6.608], [10.392, 9.069, 8.858], [5.721, 4.672, 11.825], [5.446, 8.602, 9.902], [7.204, 6.535, 13.024], [2.26, 1.358, 7.123], [3.602, 4.779, 7.392], [3.718, 9.927, 8.616], [1.521, 0.052, 14.878], [2.317, 4.683, 5.2], [7.975, 2.618, 10.319], [6.593, 0.716, 15.161], [7.567, 8.204, 8.448], [1.594, 2.268, 5.974], [10.159, 4.002, 5.363], [4.715, 6.122, 5.471], [6.066, 3.047, 6.277], [3.379, 5.92, 11.454], [7.686, 0.139, 11.256], [0.318, 7.854, 7.882], [0.245, 6.421, 8.656], [1.336, 10.273, 10.839], [8.157, 9.908, 6.347], [2.334, 0.044, 13.42], [4.162, 3.597, 8.334], [9.762, 2.784, 12.305], [3.394, 7.13, 12.51], [7.372, 3.883, 5.753], [3.384, 2.216, 7.935], [7.768, 0.681, 8.489], [3.17, 9.232, 7.24], [5.41, 7.195, 6.481], [4.075, 3.99, 9.863], [6.876, 6.492, 10.311], [2.474, 9.823, 11.904], [5.585, 6.609, 7.996], [2.811, 0.039, 6.347], [5.56, 0.906, 9.825], [9.612, 7.793, 6.761], [8.996, 4.578, 7.637], [4.389, 8.449, 6.549], [5.712, 3.369, 7.849], [6.826, 10.325, 16.628], [4.178, -0.03, 22.138], [8.218, 8.464, 14.82], [5.65, -0.028, 20.753], [2.861, -0.014, 18.366], [2.886, 8.728, 22.51], [8.171, 6.97, 20.559], [6.196, 10.079, 14.005], [6.826, 8.913, 18.949], [0.383, 1.748, 16.992], [8.174, 3.471, 20.56], [7.241, 6.921, 16.948], [4.178, 3.471, 22.141], [6.762, 5.224, 21.045], [1.784, 8.703, 18.919], [9.658, 8.629, 16.073], [5.646, 6.972, 20.751], [0.079, 1.721, 22.561], [0.079, 8.722, 22.564], [5.881, 8.508, 17.292], [9.71, 5.079, 18.706], [8.302, 3.388, 18.405], [7.073, 1.754, 18.908], [1.91, 5.359, 18.856], [2.925, -0.028, 20.552], [5.326, 8.72, 22.566], [10.102, 6.688, 16.681], [9.43, 3.471, 22.141], [2.602, 6.552, 16.534], [1.512, 5.226, 21.039], [9.646, 0.1, 16.727], [1.93, 3.427, 16.92], [4.126, 1.466, 18.369], [1.516, 1.723, 21.038], [0.394, 6.974, 20.748], [2.967, 6.522, 13.98], [6.766, 1.721, 21.046], [4.691, 5.195, 15.515], [9.18, 8.656, 18.146], [6.346, 8.123, 13.91], [5.949, 5.19, 17.165], [5.65, 3.472, 20.754], [7.135, 5.212, 18.95], [1.514, 8.724, 21.036], [0.399, -0.027, 20.747], [0.077, 5.223, 22.564], [5.324, 5.222, 22.567], [2.174, 0.255, 16.395], [0.639, 5.084, 17.288], [9.428, 6.972, 22.141], [8.176, -0.035, 20.56], [4.026, 9.015, 17.752], [9.507, 1.75, 18.516], [7.935, 1.427, 14.623], [8.219, 0.114, 18.336], [2.923, 3.474, 20.557], [9.433, -0.031, 22.14], [8.137, 5.224, 22.514], [8.139, 1.724, 22.516], [8.577, 6.764, 18.476], [2.883, 5.227, 22.51], [4.829, 7.81, 12.672], [4.958, 6.82, 18.095], [6.764, 8.722, 21.044], [2.919, 6.981, 20.555], [0.398, 3.474, 20.748], [2.887, 1.724, 22.509], [4.175, 6.973, 22.139], [5.327, 1.721, 22.567], [3.051, 7.167, 18.457], [4.638, 4.247, 18.193], [8.137, 8.721, 22.517], [3.166, 3.144, 18.524], [1.548, 1.594, 18.799], [9.93, 3.529, 16.68], [5.746, 1.662, 12.125], [7.301, 3.823, 16.734], [4.951, 7.734, 15.42], [3.302, 2.907, 14.709], [8.579, 3.853, 14.362], [9.545, 0.251, 12.853]]}, "run_times": ["melt and quench of 2 cells with the learned potential PET-MAD, 64 runs (152 atoms): 2,449 to 5,325 s each on 4 vCPUs (AMD EPYC, Intel Xeon).", "r²SCAN relaxation, 127 runs (152 atoms): 85 to 1,193 s each on 16 vCPUs (AMD EPYC, Intel Xeon).", "HSE06 single point, 4 runs (152 atoms): 328 to 542 s each on 16 vCPUs (AMD EPYC)."]}